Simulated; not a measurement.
{"formula": "Na2CO3", "space_group": "C2/m", "property": "Seebeck coefficient against doping and temperature", "of": {"carriers": "electrons"}, "method": {"name": "Boltzmann equation at a constant relaxation time, on r²SCAN's bands with spin–orbit coupling", "program": "The DFT code and BoltzTraP2 26.3.1", "known_error": "In our only tests with gaps over 1 eV in r²SCAN, on three oxides and TiCoSb, whose gaps reach 2.2 eV, it fell short of all 14 measured coefficients, typically by a third."}, "notes": ["BoltzTraP2 interpolated the bands from 155 k-points that symmetry leaves distinct, and misses further points near the edges by about 1 meV.", "Each mass is that of one parabolic band with as many electrons and the same conductivity or Seebeck coefficient.", "The values without an axis are for grains of all orientations side by side. In so low a symmetry the axes are the conductivity's principal ones, which are found anew at each doping and temperature.", "While one sign of carrier conducts, the coefficient depends on how the relaxation time changes with energy, and not on its length. The second set of values has scattering in proportion to the density of states, which in doped crystals missed measurements by more, nearly always falling short, and sometimes had the wrong sign.", "The highest power factor is sought among the dopings of 10¹⁷ to 10²¹ per cm³ that give the coefficient the carriers' own sign, and leave the Fermi level within 0.5 eV of the gap.", "Doping only moves the Fermi level in the static crystal's bands, which is crude at 10²¹ per cm³. Phonon drag and polarons are left out, and whether the crystal can be so doped or so heated isn't calculated.", "The remaining notes are on the crystal's structure and ground state.", "The gap in r²SCAN is typically 20 to 30% too narrow, by our tests."], "caution": "Some of these results are doubtful; see the notes after them.", "values": {"net_doping_per_cm3": [1e+18, 1e+19, 1e+20, 1e+21], "seebeck_coefficient_microvolt_per_K": {"300 K": [-431, -238, -82, null], "600 K": [-521, -324, -144, null], "900 K": [-574, -377, -189, null]}, "seebeck_coefficient_with_scattering_by_density_of_states_microvolt_per_K": {"300 K": [-382, -194, -55, null], "600 K": [-473, -278, -106, null], "900 K": [-525, -328, -145, null]}, "seebeck_coefficient_by_axis_microvolt_per_K": {"best conducting": {"300 K": [-431, -238, -82, null], "600 K": [-521, -324, -144, null], "900 K": [-573, -376, -188, null]}, "second": {"300 K": [-431, -238, -83, null], "600 K": [-521, -325, -145, null], "900 K": [-575, -378, -190, null]}, "third": {"300 K": [-431, -238, -82, null], "600 K": [-521, -324, -144, null], "900 K": [-574, -377, -189, null]}}, "conductivity_over_relaxation_time_1e18_per_ohm_m_s": {"300 K": [0.045, 0.45, 4.4, null], "600 K": [0.044, 0.44, 4.3, null], "900 K": [0.043, 0.43, 4.2, null]}, "conductivity_over_relaxation_time_by_axis_1e18_per_ohm_m_s": {"best conducting": {"300 K": [0.048, 0.48, 4.7, null], "600 K": [0.047, 0.47, 4.6, null], "900 K": [0.046, 0.45, 4.5, null]}, "second": {"300 K": [0.045, 0.44, 4.3, null], "600 K": [0.044, 0.44, 4.3, null], "900 K": [0.043, 0.43, 4.2, null]}, "third": {"300 K": [0.043, 0.43, 4.2, null], "600 K": [0.042, 0.42, 4.1, null], "900 K": [0.041, 0.41, 4.0, null]}}, "fermi_level_above_the_conduction_band_bottom_eV": {"300 K": [-0.06, 0.0, 0.12, null], "600 K": [-0.18, -0.06, 0.1, null], "900 K": [-0.32, -0.14, 0.07, null]}, "conductivity_mass_in_electron_masses": {"300 K": [0.62, 0.63, 0.64, null], "600 K": [0.64, 0.64, 0.65, null], "900 K": [0.65, 0.66, 0.67, null]}, "seebeck_mass_in_electron_masses": {"300 K": [0.62, 0.62, 0.62, null], "600 K": [0.62, 0.62, 0.62, null], "900 K": [0.62, 0.62, 0.63, null]}, "highest_power_factor_over_relaxation_time_1e10_W_per_m_K2_s": {"300 K": 3.3, "600 K": 9.0, "900 K": 16}, "doping_at_that_power_factor_per_cm3": {"300 K": 4e+19, "600 K": 1e+20, "900 K": 2e+20}, "seebeck_coefficient_at_that_power_factor_microvolt_per_K": {"300 K": -130, "600 K": -132, "900 K": -135}, "gap_of_these_bands_eV": 4.84}, "structure": {"cell": {"a": 8.813, "b": 5.276, "c": 5.949, "beta": 103.11}, "sites": [["Na", "2a", 0, 0, 0], ["Na", "2c", 0, 0, 0.5], ["Na", "4i", 0.3312, 0, 0.2603], ["C", "4i", 0.3361, 0, 0.7504], ["O", "4i", 0.2125, 0, 0.8312], ["O", "8j", 0.1017, 0.2892, 0.2914]], "relaxed_in": "r²SCAN", "starting_structure": "a calculated one from the Materials Project"}, "ground_state": {"method": "r²SCAN", "program": "dft", "energy_above_hull_meV_per_atom": 0, "magnetic_order": "none"}, "notes_on_the_results": {"notes": ["The bands have a gap of 4.84 eV, against a gap of 4.84 eV without spin–orbit coupling.", "Within 0.3 eV of their bottom, the conduction bands have minima at Γ (one valley).", "A null Seebeck coefficient at one doping is where the Fermi level would lie over 0.5 eV beyond the gap, which wasn't calculated."]}, "run_times": {"this_property": ["r²SCAN+SOC single point with band energies, 3 runs (12 atoms, 72 k-points): from 7 s (bands at 5 k-points) to 21 s (bands at 89 k-points) on 16 vCPUs (Intel Xeon), summing to 47 s.", "BoltzTraP2, band interpolation and Boltzmann transport (12 atoms, 4 bands, 155 irreducible k-points): 7 s on 4 vCPUs (AMD EPYC).", "BoltzTraP2, band interpolation and search for valleys (12 atoms, 4 bands, 155 irreducible k-points): 3 s on 4 vCPUs (AMD EPYC).", "Together these used 13 vCPU-minutes."]}}